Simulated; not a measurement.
{"formula": "Ca2BN2H", "space_group": "Pnma", "property": "quasiparticle band gap", "method": {"name": "G₀W₀ from r²SCAN, without phonons or spin–orbit coupling", "program": "dft", "known_error": "In our tests on 44 semiconductors without heavy atoms, none an oxide, G₀W₀ from r²SCAN missed the measured band gap by 0.15 eV on average, and was more often too wide."}, "notes": ["Excitons absorb light below this gap: by some tens of meV in a covalent semiconductor, by up to several tenths of an eV in an oxide, and by 1 to 4 eV where molecular ions or separate groups, such as NO₂⁻ or VO₄³⁻, hold them.", "The DFT code gives the quasiparticle levels, and our own scripts extrapolate them in plane waves and k-points and interpolate them onto a denser mesh of k-points.", "Coordinates of k are in the reciprocal axes of the conventional cell."], "values": {"band_gap_eV": 5.27, "gap_type": "indirect", "valence_top_at": "Γ", "conduction_bottom_at": "zone-boundary point k = (0, 0.5, 0.5)", "least_direct_gap_eV": 5.49, "least_direct_gap_at": "near k = (0.22, 0, 0)", "numerical_error_eV": 0.09, "quasiparticle_weight_at_valence_top": 0.77, "quasiparticle_weight_at_conduction_bottom": 0.82, "gap_between_the_same_states_in_r²SCAN_eV": 3.42, "gap_between_the_same_states_with_bare_exchange_eV": 11.6}, "structure": {"cell": {"a": 9.158, "b": 3.654, "c": 9.953}, "sites": [["Ca", "4c", 0.0264, 0.25, 0.1557], ["Ca", "4c", 0.1768, 0.25, 0.5241], ["B", "4c", 0.2344, 0.25, 0.8236], ["N", "4c", 0.1525, 0.25, 0.9359], ["N", "4c", 0.321, 0.25, 0.7171], ["H", "4c", 0.4592, 0.25, 0.104]], "relaxed_in": "r²SCAN", "starting_structure": "a measured one from the Crystallography Open Database"}, "ground_state": {"method": "r²SCAN", "program": "dft", "energy_above_hull_meV_per_atom": 0, "band_gap_eV": 3.42, "magnetic_order": "none"}, "notes_on_the_results": {"notes": ["On 20 k-points, with the screening and the empty bands cut off at 100 eV, G₀W₀'s gap is an unconverged 4.97 eV. Extrapolating the mesh, from 6 and 20 points, changes that by 0.00 eV. Extrapolating the basis, by runs with harder PAW files and cutoffs of up to 260 eV on a coarser mesh, and by a remainder that is fitted to higher cutoffs in small cells, changes it by +0.30 eV. An edge lies between the mesh's points, where the correction is interpolated. The numerical error is about ±0.09 eV, mostly from the basis."]}, "run_times": {"this_property": ["G₀W₀@r²SCAN quasiparticle energies with their ground state, 4 runs (24 atoms): from 16 s (3 k-points, 824 bands, 100 eV screening cutoff) to 55 s (3 k-points, 1,671 bands, 165 eV screening cutoff) on 4 vCPUs (Intel Xeon), summing to 2.2 min.", "G₀W₀@r²SCAN quasiparticle energies with their ground state, 2 runs (24 atoms): 28 s (20 k-points, 824 bands, 100 eV screening cutoff) and 61 s (3 k-points, 3,239 bands, 260 eV screening cutoff) on 16 vCPUs (Intel Xeon).", "r²SCAN single point with band energies (24 atoms, 32 k-points, bands at 9 k-points): 22 s on 4 vCPUs (Intel Xeon).", "Together these used 34 vCPU-minutes."]}}